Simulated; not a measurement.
{"film": "amorphous In–Ga–Zn oxide (In:Ga:Zn = 2:2:1)", "defect": "none", "method": "Plane-wave PAW DFT in VASP 6.6.1, with the potentials In_d, Ga_d_GW, Zn, O and H, at 450 eV, in a periodic amorphous cell of about 72 metal atoms, made self-consistent at the one k-point (¼, ¼, ¼). Each run begins with a rough one in PBEsol, which in a charged cell gives a BRMIX warning, as it starts from neutral atoms. Every run is a single point at a structure that r²SCAN relaxed in our DFT code, in a cell that a learned potential had quenched. The O K edge is the absorption of X-rays by one O's 1s electron, in the dipole approximation, as the mean of three polarisations. The cell is made self-consistent, without spin, with a whole 1s electron or half of one taken from that O and from the cell, in the meta-GGA r²SCAN or LAK. With that density held, the empty levels are found at four special k-points. A line's energy is its level, plus the cost in total energy of the whole hole in the same functional, plus one constant for each method, which puts crystalline ZnO's highest peak at 537.6 eV, the median of seven published spectra, which span 1.1 eV. Lines are Gaussians, 1 eV wide at half height, and there are no vibrations or excitations of a second electron. Everything is for 528 to 548 eV. The edge is where the cross-section first reaches 0.25 Mb, the mean energy is weighted by it, and a peak is a maximum that stands out by 3% of the highest. An initial-state shift is the depth of r²SCAN's 1s level with no hole, less the mean in the perfect cell. The O were drawn at random. In, Ga and Zn count as bonded to O within 2.65, 2.35 and 2.5 Å, and to H within 2.45, 2.2 and 2.25, and H to O within 1.3.", "film's_making": "The film is modelled by 8 cubic, periodic and stoichiometric cells of 168 atoms, with no surface and no hydrogen of their own. A learned potential cooled each from a melt, at 10 K/ps from 1,900 to 700 K, at no pressure. r²SCAN relaxed the cells to zero pressure, though a cube keeps a shear stress of about 1 GPa, and aged them: it put a vacancy (neutral, and +2) or a proton at each O, or a hydride beside each metal atom, relaxed, undid that and relaxed again, and kept any form that was over 0.04 eV lower with no O–O or metal–metal bond. A wider search can still find lower ones. A sputtered or ALD film isn't made so, and its structure may differ.", "known_errors": "At three sites in r²SCAN with a whole hole, a 3×3×3 mesh in place of the four k-points changed the cross-section by 1% on average, and moved the edge and peaks by at most 0.1 eV, though a faint peak can come or go. No larger cell was tried, and no second code has repeated a spectrum.", "lab_check": "Six measured peaks of crystalline β-Ga₂O₃, In₂O₃ and Mg(OH)₂ were compared with our nearest ones. On the scale that we had fixed beforehand, from the highest peaks of ZnO and MgO, r²SCAN's with a whole hole were 1.0 eV off on average, or 30% of the peaks' spacing, which misses our bar of 15%. That matched different peaks of MgO, so after seeing the spectra we set the scale here on ZnO alone. On it the miss is 0.5 eV (15%) with a whole hole in either functional, which is no fresh test. Half a hole does as well on the oxides, but gives no separate first peak in the hydroxide. The heights weren't checked, and we found no measured spectrum of a film like these or of a defect.", "series": "O K edges: perfect cells of amorphous In–Ga–Zn oxide (In:Ga:Zn = 2:2:1)", "cell": {"name": "cell 8", "atoms": "In28 Ga28 Zn14 O98", "side_Å": 12.98, "film's_density_g/cm³": 5.88}, "atoms": [{"O": "atom 102", "neighbours_(and_how_many_O_each_metal_has)": "Ga at 1.84 Å (4 O), Ga at 1.88 Å (4 O), In at 2.14 Å (6 O)", "initial-state_shift_in_r²SCAN_eV": 0.72, "cross-section_in_Mb_at_every_0.5_eV_from_528_eV": {"r²SCAN, whole hole": "0.00 0.00 0.00 0.00 0.00 0.00 0.01 0.07 0.16 0.31 0.56 0.81 0.91 0.94 0.99 0.97 0.90 0.88 0.85 0.85 0.87 0.85 0.74 0.60 0.48 0.40 0.37 0.38 0.37 0.35 0.34 0.32 0.32 0.31 0.30 0.29 0.31 0.33 0.37 0.38 0.38"}, "peaks_in_eV_(and_Mb)": {"r²SCAN, whole hole": "535.1 (1.00)", "r²SCAN, half a hole": "535.9 (1.04), 538.2 (1.19)", "LAK, whole hole": "535.1 (0.98)"}, "edge_eV": {"r²SCAN, whole hole": 532.34, "r²SCAN, half a hole": 532.11, "LAK, whole hole": 532.28}, "mean_energy_eV": {"r²SCAN, whole hole": 538.5, "r²SCAN, half a hole": 538.85, "LAK, whole hole": 538.43}}, {"O": "atom 164", "neighbours_(and_how_many_O_each_metal_has)": "Ga at 1.83 Å (4 O), Zn at 1.99 Å (4 O), In at 2.18 Å (6 O)", "initial-state_shift_in_r²SCAN_eV": -0.63, "cross-section_in_Mb_at_every_0.5_eV_from_528_eV": {"r²SCAN, whole hole": "0.00 0.00 0.00 0.00 0.01 0.02 0.07 0.16 0.30 0.48 0.67 0.78 0.85 0.86 0.89 0.93 0.88 0.81 0.76 0.77 0.81 0.82 0.71 0.57 0.46 0.43 0.45 0.41 0.35 0.32 0.32 0.34 0.35 0.35 0.34 0.35 0.35 0.34 0.33 0.35 0.39"}, "peaks_in_eV_(and_Mb)": {"r²SCAN, whole hole": "535.4 (0.93), 538.3 (0.83)", "r²SCAN, half a hole": "536.1 (0.95), 538.4 (1.12)", "LAK, whole hole": "535.3 (0.93), 538.4 (0.77)"}, "edge_eV": {"r²SCAN, whole hole": 531.83, "r²SCAN, half a hole": 531.74, "LAK, whole hole": 531.8}, "mean_energy_eV": {"r²SCAN, whole hole": 538.44, "r²SCAN, half a hole": 538.71, "LAK, whole hole": 538.41}}, {"O": "atom 141", "neighbours_(and_how_many_O_each_metal_has)": "Zn at 2.05 Å (4 O), In at 2.14 Å (6 O), In at 2.15 Å (5 O), In at 2.18 Å (6 O)", "initial-state_shift_in_r²SCAN_eV": 0.01, "cross-section_in_Mb_at_every_0.5_eV_from_528_eV": {"r²SCAN, whole hole": "0.00 0.00 0.00 0.00 0.00 0.01 0.04 0.13 0.36 0.61 0.76 0.84 0.86 0.79 0.72 0.65 0.64 0.72 0.73 0.80 0.90 0.95 0.99 0.95 0.78 0.58 0.45 0.41 0.38 0.36 0.33 0.31 0.29 0.29 0.30 0.29 0.28 0.27 0.26 0.25 0.25"}, "peaks_in_eV_(and_Mb)": {"r²SCAN, whole hole": "533.8 (0.87), 539.1 (0.99)", "r²SCAN, half a hole": "534.0 (0.98), 539.1 (1.28)", "LAK, whole hole": "534.0 (0.85), 539.1 (0.95)"}, "edge_eV": {"r²SCAN, whole hole": 531.79, "r²SCAN, half a hole": 531.65, "LAK, whole hole": 531.72}, "mean_energy_eV": {"r²SCAN, whole hole": 538.32, "r²SCAN, half a hole": 538.6, "LAK, whole hole": 538.34}}, {"O": "atom 98", "neighbours_(and_how_many_O_each_metal_has)": "Ga at 1.91 Å (4 O), Zn at 2.02 Å (4 O), Zn at 2.05 Å (4 O), In at 2.15 Å (5 O)", "initial-state_shift_in_r²SCAN_eV": 0.91, "cross-section_in_Mb_at_every_0.5_eV_from_528_eV": {"r²SCAN, whole hole": "0.00 0.00 0.00 0.00 0.00 0.00 0.01 0.04 0.13 0.35 0.74 1.04 1.17 1.06 0.91 0.79 0.75 0.70 0.70 0.76 0.79 0.79 0.72 0.60 0.52 0.57 0.61 0.54 0.42 0.38 0.39 0.38 0.36 0.36 0.38 0.40 0.37 0.33 0.29 0.30 0.33"}, "peaks_in_eV_(and_Mb)": {"r²SCAN, whole hole": "534.0 (1.17), 538.2 (0.79), 541.0 (0.61), 545.4 (0.40)", "r²SCAN, half a hole": "534.4 (1.29), 538.8 (0.92), 540.8 (0.81), 545.4 (0.48)", "LAK, whole hole": "533.8 (1.12), 538.2 (0.77), 541.0 (0.59), 545.5 (0.39)"}, "edge_eV": {"r²SCAN, whole hole": 532.33, "r²SCAN, half a hole": 532.2, "LAK, whole hole": 532.24}, "mean_energy_eV": {"r²SCAN, whole hole": 538.57, "r²SCAN, half a hole": 538.86, "LAK, whole hole": 538.53}}, {"O": "atom 140", "neighbours_(and_how_many_O_each_metal_has)": "Ga at 1.81 Å (4 O), Zn at 2.00 Å (5 O), In at 2.15 Å (6 O), In at 2.51 Å (6 O)", "initial-state_shift_in_r²SCAN_eV": -0.13, "cross-section_in_Mb_at_every_0.5_eV_from_528_eV": {"r²SCAN, whole hole": "0.00 0.00 0.00 0.00 0.00 0.01 0.03 0.10 0.22 0.41 0.59 0.72 0.82 0.90 0.83 0.71 0.72 0.68 0.67 0.79 0.99 1.06 0.84 0.61 0.53 0.51 0.50 0.57 0.65 0.59 0.50 0.43 0.38 0.34 0.33 0.31 0.30 0.28 0.27 0.27 0.28"}, "peaks_in_eV_(and_Mb)": {"r²SCAN, whole hole": "534.5 (0.90), 538.4 (1.07), 542.0 (0.65)", "r²SCAN, half a hole": "534.4 (0.90), 538.3 (1.28), 541.9 (0.80)", "LAK, whole hole": "534.5 (0.88), 538.3 (1.05), 542.1 (0.62)"}, "edge_eV": {"r²SCAN, whole hole": 532.09, "r²SCAN, half a hole": 531.97, "LAK, whole hole": 532.05}, "mean_energy_eV": {"r²SCAN, whole hole": 538.73, "r²SCAN, half a hole": 539.07, "LAK, whole hole": 538.73}}, {"O": "atom 88", "neighbours_(and_how_many_O_each_metal_has)": "Ga at 1.87 Å (4 O), Zn at 2.03 Å (4 O), In at 2.26 Å (6 O), In at 2.61 Å (6 O)", "initial-state_shift_in_r²SCAN_eV": -0.2, "cross-section_in_Mb_at_every_0.5_eV_from_528_eV": {"r²SCAN, whole hole": "0.00 0.00 0.00 0.00 0.00 0.01 0.04 0.12 0.27 0.50 0.83 1.11 1.12 0.92 0.75 0.66 0.73 0.87 0.88 0.88 0.90 0.86 0.73 0.57 0.46 0.43 0.40 0.33 0.28 0.27 0.26 0.25 0.27 0.29 0.29 0.30 0.31 0.30 0.28 0.29 0.31"}, "peaks_in_eV_(and_Mb)": {"r²SCAN, whole hole": "533.7 (1.15), 538.0 (0.90)", "r²SCAN, half a hole": "534.0 (1.08), 537.7 (1.14)", "LAK, whole hole": "533.7 (1.15), 536.7 (0.87), 546.0 (0.31)"}, "edge_eV": {"r²SCAN, whole hole": 531.96, "r²SCAN, half a hole": 531.86, "LAK, whole hole": 531.95}, "mean_energy_eV": {"r²SCAN, whole hole": 538.05, "r²SCAN, half a hole": 538.3, "LAK, whole hole": 538.02}}, {"O": "atom 167", "neighbours_(and_how_many_O_each_metal_has)": "Ga at 1.85 Å (4 O), Ga at 1.87 Å (4 O), In at 2.05 Å (5 O)", "initial-state_shift_in_r²SCAN_eV": 0.32, "cross-section_in_Mb_at_every_0.5_eV_from_528_eV": {"r²SCAN, whole hole": "0.00 0.00 0.00 0.00 0.00 0.00 0.01 0.06 0.17 0.35 0.53 0.71 0.86 0.75 0.53 0.44 0.51 0.68 1.01 1.28 1.14 0.91 0.81 0.70 0.60 0.54 0.51 0.49 0.48 0.47 0.44 0.43 0.40 0.36 0.35 0.38 0.41 0.41 0.45 0.44 0.39"}, "peaks_in_eV_(and_Mb)": {"r²SCAN, whole hole": "534.0 (0.86), 537.6 (1.29), 547.2 (0.46)", "r²SCAN, half a hole": "534.1 (0.74), 537.9 (1.34), 546.8 (0.53)", "LAK, whole hole": "533.9 (0.81), 537.4 (1.26), 547.0 (0.44)"}, "edge_eV": {"r²SCAN, whole hole": 532.23, "r²SCAN, half a hole": 532.07, "LAK, whole hole": 532.15}, "mean_energy_eV": {"r²SCAN, whole hole": 539.18, "r²SCAN, half a hole": 539.53, "LAK, whole hole": 539.16}}, {"O": "atom 130", "neighbours_(and_how_many_O_each_metal_has)": "Ga at 1.86 Å (4 O), Ga at 1.87 Å (4 O), In at 2.17 Å (6 O)", "initial-state_shift_in_r²SCAN_eV": 0.54, "cross-section_in_Mb_at_every_0.5_eV_from_528_eV": {"r²SCAN, whole hole": "0.00 0.00 0.00 0.00 0.00 0.00 0.01 0.04 0.14 0.35 0.61 0.74 0.78 0.77 0.91 1.13 1.07 0.93 0.81 0.76 0.82 0.94 0.94 0.79 0.64 0.48 0.34 0.29 0.27 0.26 0.29 0.29 0.26 0.27 0.30 0.34 0.38 0.39 0.38 0.41 0.44"}, "peaks_in_eV_(and_Mb)": {"r²SCAN, whole hole": "535.6 (1.14), 538.7 (0.96)", "r²SCAN, half a hole": "535.7 (1.19), 538.8 (1.19)", "LAK, whole hole": "535.6 (1.13), 538.8 (0.88)"}, "edge_eV": {"r²SCAN, whole hole": 532.3, "r²SCAN, half a hole": 532.16, "LAK, whole hole": 532.25}, "mean_energy_eV": {"r²SCAN, whole hole": 538.6, "r²SCAN, half a hole": 538.98, "LAK, whole hole": 538.57}}], "mean_spectrum_of_those_atoms": {"cross-section_in_Mb_at_every_0.5_eV_from_528_eV": {"r²SCAN, whole hole": "0.00 0.00 0.00 0.00 0.00 0.01 0.03 0.09 0.22 0.42 0.66 0.84 0.92 0.87 0.82 0.78 0.77 0.78 0.80 0.86 0.90 0.90 0.81 0.67 0.56 0.49 0.45 0.43 0.40 0.38 0.36 0.34 0.33 0.32 0.32 0.33 0.34 0.33 0.33 0.34 0.35", "r²SCAN, half a hole": "0.00 0.00 0.00 0.00 0.01 0.02 0.06 0.13 0.26 0.42 0.55 0.71 0.86 0.89 0.85 0.82 0.84 0.86 0.89 0.98 1.09 1.13 1.04 0.90 0.78 0.69 0.63 0.57 0.52 0.49 0.47 0.43 0.40 0.39 0.39 0.39 0.38 0.37 0.38 0.38 0.39", "LAK, whole hole": "0.00 0.00 0.00 0.00 0.00 0.01 0.03 0.10 0.23 0.43 0.68 0.85 0.90 0.85 0.80 0.77 0.75 0.76 0.79 0.83 0.84 0.83 0.76 0.64 0.54 0.48 0.44 0.41 0.39 0.37 0.35 0.34 0.33 0.32 0.32 0.33 0.34 0.33 0.32 0.33 0.34"}, "peaks_in_eV_(and_Mb)": {"r²SCAN, whole hole": "534.0 (0.92), 538.2 (0.91)", "r²SCAN, half a hole": "534.3 (0.90), 538.4 (1.13)", "LAK, whole hole": "533.9 (0.90), 538.2 (0.84)"}, "edge_eV": {"r²SCAN, whole hole": 532.09, "r²SCAN, half a hole": 531.96, "LAK, whole hole": 532.06}, "mean_energy_eV": {"r²SCAN, whole hole": 538.55, "r²SCAN, half a hole": 538.86, "LAK, whole hole": 538.53}}, "run_times": ["r²SCAN ground state, with core levels and field gradients, in VASP (168 atoms): 729 s on 16 vCPUs (AMD EPYC).", "r²SCAN single point with a core hole, and its absorption at that density, in VASP, 8 runs (168 atoms): 2,022 to 2,658 s each on 16 vCPUs (AMD EPYC, Intel Xeon).", "r²SCAN single point with half a core hole, and its absorption at that density, in VASP, 8 runs (168 atoms): 1,704 to 2,638 s each on 16 vCPUs (AMD EPYC, Intel Xeon).", "LAK single point with a core hole, and its absorption at that density, in VASP, 8 runs (168 atoms): 1,980 to 3,134 s each on 16 vCPUs (AMD EPYC, Intel Xeon).", "LAK ground state, with core levels and field gradients, in VASP (168 atoms): 610 s on 16 vCPUs (AMD EPYC)."]}